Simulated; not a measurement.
{"series": "Guests making the same hops into vacancies of amorphous Ta₄₀W₃₅Si₂₅, in which only the guest changes", "guest": "Pt", "host": "amorphous Ta₄₀W₃₅Si₂₅", "what": "One Pt atom on a site of Ta or W, hopping into a vacancy of that site's element beside it. A real glass needn't diffuse by vacancies, which can close up, above all when it's warm.", "method": "Plane-wave PAW DFT in our DFT code, in neutral cells at the host's own lattice, with a Gaussian smearing of 0.1 eV and no vibrational terms. r²SCAN relaxed the atoms to about 0.025 eV/Å, and ran climbing-image elastic bands to 0.06, at the one k-point (¼, ¼, ¼) and without the program's default test that a top has only one unstable direction. Its energies are single points with a search for lower electronic states, on a shifted 2×2×2 mesh, with a smooth cutoff centred on 570 eV, and are extrapolated to no smearing. PBEsol and RPBE have the same structures, scaled to the host's volume in that functional, with no relaxation or search of their own, so a very low barrier can come out negative. They start from r²SCAN's state, or for a foreign guest from V to Ni afresh, with a moment on it.", "search": "The learned potential PET-MAD-S 1.6 tried 24 random vacancies, each with up to three of its nearest like atoms. 22 stayed open at both ends of a hop with a barrier, and each took its easiest such hop. r²SCAN ran 12 of them for the host's own atom, and these are among those that it confirmed. So they aren't a fair sample of all its sites, and probably favour that atom over a guest. A guest starts from that atom's band. The potential also relaxed three bowed paths for it, and r²SCAN ran the lowest that went another way, if that was about as low. Other neighbours' hops, and the vacancy's way back round the guest, weren't tried.", "definitions": "The substitution energy is that of exchanging a host atom for the guest, with both elements as reservoirs. It and the binding count from any lower state to which the host relaxed once its atom was put back (host_settled_by_eV). A vacancy's formation energy is against its own element too. The binding is positive where the guest makes the vacancy cheaper to form. The barrier is the path's top over its start. The activation over the host's own atom is the guest's barrier, less that atom's on the same hop and less the binding. An element's reference is its crystal, relaxed in each functional: face-centred cubic Pt; body-centred cubic Ta; body-centred cubic W. A rate is (kT/h) exp(−barrier/kT), with that prefactor assumed, for a guest that is already at the start. It ignores the hop back, and so is no rate of diffusion. Neighbours lie within 0.45 Å of the sum of the two covalent radii. Charges and volumes are Bader's, and are null where the program warned of unstable basins at or beside the guest, and for Be, whose charges proved erratic. Moments are Hirshfeld's, and in a host that is otherwise no magnet a small one on the cell alone may be an artefact. atoms_near lists those within 3.6 Å of the guest, by their x, y and z from it in Å. band is at the one k-point, and gives each image's distance of the guest from its start in Å, and its energy in eV. Of the other bands, an unfinished one was usually stopped as too high, so its top is no saddle, and one to no well ends under 0.05 eV below its top. band's_warnings are the program's own codes. estimated_change_at_a_relaxed_volume_eV comes from the pressures and the bulk modulus, and isn't included in any value.", "lab_check": "This sort of host hasn't been checked. In metallic glasses, changes between guests in the main method's mean activation over the host's own atom missed those in measured activation energies of diffusion by 105% of their size.", "known_errors": "Sites differ, and one guest's barriers in one host scatter by a median 60% of their mean. A missed path leaves a barrier too high. Twice as many bowed paths from another seed moved 48 barriers by a mean of 0.000 eV (0.0% of their mean size). Going from the one k-point to the mesh moved 1309 barriers of voids and vacancies by a mean of 0.05 eV (5% of their mean size), and a 3×3×3 mesh then moved 16 voids' barriers by a mean of 0.02 eV (1% of their mean size). VASP's r²SCAN, on the same structures, differed from 23 barriers by a mean of 0.005 eV (0.5% of their mean size). The test of a top's order left 13 voids' barriers unchanged, 12 of them in metallic glasses. Three more, in trial cells of nitrides, gave no comparison, as the repeat found a lower start. No larger cell was tried.", "the_host": {"cells": "3 periodic cells with no surface, chosen from four or five for a low energy and no strong Bragg peak, though so small a cell can be partly ordered or demixed. Learned potentials quenched them from the melt (NEP89, under 1 GPa, at about 4 and 60 K/ps). The learned PET-MAD-S 1.6 annealed each briefly and kept whichever of 570 or more local disturbances, swaps of unlike atoms among them, lowered it, and r²SCAN relaxed it to about zero stress. Such a glass can still settle further, and a deposited film can be more porous, less pure or crystalline.", "atoms_in_a_cell": {"Si": 25, "Ta": 40, "W": 35}, "in_r²SCAN_without_spin": {"density_g_cm3": 14.7, "one_cell's_rough_bulk_modulus_GPa": 240, "states_at_the_Fermi_level_per_eV_and_atom": 0.52, "mean_Bader_charges_e": {"Si": -0.92, "Ta": 0.78, "W": -0.23}}}, "over_the_hops": {"on_Ta_sites": {"substitution_energy_eV": {"count": 2, "mean": {"r²SCAN": -0.11, "PBEsol": -0.2, "RPBE": -0.19}, "r²SCAN's_range": [-0.77, 0.54], "r²SCAN's_standard_error": 0.66, "methods'_agreement_beyond_0.05_eV": {"on_each_member's_sign": {"agree": 2, "disagree": 0}, "on_each_pair's_order": {"agree": 1, "disagree": 0}}}, "binding_to_the_vacancy_eV": {"count": 2, "mean": {"r²SCAN": 0.06, "PBEsol": 0.06, "RPBE": 0.08}, "r²SCAN's_range": [-0.05, 0.16], "r²SCAN's_standard_error": 0.11, "methods'_agreement_beyond_0.05_eV": {"on_each_member's_sign": {"agree": 1, "disagree": 0, "too_close_to_tell": 1}, "on_each_pair's_order": {"agree": 1, "disagree": 0}}}, "barrier_eV": {"count": 2, "mean": {"r²SCAN": 0.55, "PBEsol": 0.58, "RPBE": 0.52}, "r²SCAN's_range": [0.19, 0.9], "r²SCAN's_standard_error": 0.35, "methods'_agreement_beyond_0.05_eV": {"on_each_member's_sign": {"agree": 2, "disagree": 0}, "on_each_pair's_order": {"agree": 1, "disagree": 0}}}, "activation_over_the_host's_own_atom_eV": {"count": 2, "mean": {"r²SCAN": -0.45, "PBEsol": -0.36, "RPBE": -0.4}, "r²SCAN's_range": [-1.38, 0.48], "r²SCAN's_standard_error": 0.93, "methods'_agreement_beyond_0.05_eV": {"on_each_member's_sign": {"agree": 2, "disagree": 0}, "on_each_pair's_order": {"agree": 1, "disagree": 0}}}}, "on_W_sites": {"substitution_energy_eV": {"count": 2, "mean": {"r²SCAN": -1.18, "PBEsol": -1.15, "RPBE": -1.12}, "r²SCAN's_range": [-1.31, -1.06], "r²SCAN's_standard_error": 0.12, "methods'_agreement_beyond_0.05_eV": {"on_each_member's_sign": {"agree": 2, "disagree": 0}, "on_each_pair's_order": {"agree": 1, "disagree": 0}}}, "binding_to_the_vacancy_eV": {"count": 1, "mean": {"r²SCAN": 0.33, "PBEsol": 0.31, "RPBE": 0.28}, "methods'_agreement_beyond_0.05_eV": {"on_each_member's_sign": {"agree": 1, "disagree": 0}}}, "barrier_eV": {"count": 1, "mean": {"r²SCAN": 2.49, "PBEsol": 2.47, "RPBE": 2.29}, "methods'_agreement_beyond_0.05_eV": {"on_each_member's_sign": {"agree": 1, "disagree": 0}}}, "activation_over_the_host's_own_atom_eV": {"count": 1, "mean": {"r²SCAN": -0.61, "PBEsol": -0.58, "RPBE": -0.57}, "methods'_agreement_beyond_0.05_eV": {"on_each_member's_sign": {"agree": 1, "disagree": 0}}}}}, "hops": [{"hop": 1, "cell": 1, "between_sites_of": "Ta", "barrier_eV": {"r²SCAN": 0.9, "PBEsol": 0.87, "RPBE": 0.83}, "end_over_start_eV": {"r²SCAN": -0.19, "PBEsol": -0.18, "RPBE": -0.17}, "substitution_energy_eV": {"r²SCAN": -0.77, "PBEsol": -0.8, "RPBE": -0.77}, "binding_to_the_vacancy_eV": {"r²SCAN": -0.05, "PBEsol": -0.07, "RPBE": -0.03}, "activation_over_the_host's_own_atom_eV": {"r²SCAN": 0.48, "PBEsol": 0.53, "RPBE": 0.44}, "barrier_of_the_host's_own_atom_eV": {"r²SCAN": 0.47, "PBEsol": 0.41, "RPBE": 0.42}, "vacancy's_formation_energy_with_no_guest_eV": {"r²SCAN": 3.08, "PBEsol": 3.1, "RPBE": 2.87}, "log10_of_the_hop's_rate_per_s": {"100 °C": {"r²SCAN": 0.8, "PBEsol": 1.1, "RPBE": 1.7, "spread": 0.9}, "400 °C": {"r²SCAN": 6.4, "PBEsol": 6.6, "RPBE": 6.9, "spread": 0.5}}, "in_r²SCAN": {"with_no_vacancy": {"distance_from_the_site_Å": 0.2, "neighbours": {"Si": {"count": 2, "shortest_Å": 2.39, "mean_Å": 2.45}, "Ta": {"count": 5, "shortest_Å": 2.76, "mean_Å": 2.92}, "W": {"count": 4, "shortest_Å": 2.81, "mean_Å": 2.98}}, "charge_e": -1.48, "volume_Å³": 20.2, "moment_μB": 0.0}, "at_the_start": {"neighbours": {"Si": {"count": 3, "shortest_Å": 2.44, "mean_Å": 2.54}, "Ta": {"count": 4, "shortest_Å": 2.89, "mean_Å": 2.97}, "W": {"count": 3, "shortest_Å": 2.85, "mean_Å": 2.88}}, "charge_e": -1.25, "volume_Å³": 21.1, "moment_μB": 0.0, "atoms_near": "Si -1.75 0.76 1.51; Si 2.51 0.14 -0.47; Si -1.10 0.28 -2.39; W 1.15 1.34 -2.24; W -2.79 -0.07 -0.69; Ta 1.64 -2.38 0.12; Ta -1.81 -2.14 0.71; W 1.65 2.38 0.20; Ta -1.15 2.67 -0.70; Si 0.30 -1.81 2.39; Ta 2.29 -0.01 2.09; W -0.04 0.61 3.46"}, "at_the_top": {"neighbours": {"Si": {"count": 3, "shortest_Å": 2.44, "mean_Å": 2.59}, "Ta": {"count": 3, "shortest_Å": 2.73, "mean_Å": 3.01}, "W": {"count": 2, "shortest_Å": 2.75, "mean_Å": 2.78}}, "charge_e": -1.09, "volume_Å³": 22.2, "moment_μB": 0.0, "atoms_near": "Si -1.21 1.18 -1.76; Si 2.40 0.80 0.44; Ta 1.72 -1.75 1.20; Si -0.27 -2.72 -0.25; W 1.16 2.06 -1.41; W -2.75 0.62 0.13; Ta -1.82 -1.49 1.58; Si -1.65 1.43 2.30; Si 0.27 -1.02 3.29; Ta -1.07 3.29 0.09"}, "moving_most_across_the_top": "the guest", "at_the_end": {"neighbours": {"Si": {"count": 2, "shortest_Å": 2.46, "mean_Å": 2.48}, "Ta": {"count": 4, "shortest_Å": 2.94, "mean_Å": 3.1}, "W": {"count": 6, "shortest_Å": 2.8, "mean_Å": 3.08}}, "charge_e": -1.19, "volume_Å³": 22.3, "moment_μB": 0.0}, "jump_Å": 2.49, "neighbours_left_behind": 5, "other_atoms_that_moved_over_1_Å": [], "band": [[0.0, 0.0], [0.2, 0.08], [0.7, 0.59], [1.1, 0.87], [1.7, 0.49], [2.2, 0.02], [2.5, -0.13]], "moved_with_spin": false, "rise_in_the_cell's_pressure_from_start_to_top_GPa": -0.02, "estimated_change_at_a_relaxed_volume_eV": {"barrier": 0.0}}}, {"hop": 2, "cell": 1, "between_sites_of": "W", "no_barrier": "From both sites the guest relaxed to within 1 Å of one place, so it makes no hop between them.", "no_binding": "The guest's places with and without the vacancy are 2.3 Å apart, so the difference between two sites would count as binding.", "doubts": ["At the start, the guest lies over 1 Å from its place in the hop of the host's own atom."], "substitution_energy_eV": {"r²SCAN": -1.06, "PBEsol": -1.04, "RPBE": -1.01}, "barrier_of_the_host's_own_atom_eV": {"r²SCAN": 0.33, "PBEsol": 0.24, "RPBE": 0.26}, "vacancy's_formation_energy_with_no_guest_eV": {"r²SCAN": 2.27, "PBEsol": 2.39, "RPBE": 2.11}, "in_r²SCAN": {"with_no_vacancy": {"distance_from_the_site_Å": 0.2, "neighbours": {"Si": {"count": 3, "shortest_Å": 2.3, "mean_Å": 2.5}, "Ta": {"count": 5, "shortest_Å": 2.63, "mean_Å": 2.95}, "W": {"count": 4, "shortest_Å": 2.87, "mean_Å": 3.03}}, "charge_e": -1.66, "volume_Å³": 20.6, "moment_μB": 0.0}, "at_the_start": {"neighbours": {"Si": {"count": 2, "shortest_Å": 2.73, "mean_Å": 2.79}, "Ta": {"count": 6, "shortest_Å": 2.74, "mean_Å": 2.97}, "W": {"count": 3, "shortest_Å": 2.82, "mean_Å": 2.84}}, "charge_e": -1.35, "volume_Å³": 21.5, "moment_μB": 0.0, "atoms_near": "Si -0.72 -2.60 0.40; Ta -0.88 -0.80 -2.47; Ta -0.30 1.70 2.17; W 1.96 -0.07 -2.03; W 2.08 1.83 0.63; W -1.10 -0.89 2.48; Si -2.10 1.48 -1.25; Ta -2.68 -1.11 -0.12; Ta 1.83 -2.40 -0.23; Ta 2.00 -0.33 2.38; Ta 0.34 2.37 -2.18; Si 0.09 3.58 0.17"}}}, {"hop": 3, "cell": 2, "between_sites_of": "W", "barrier_eV": {"r²SCAN": 2.49, "PBEsol": 2.47, "RPBE": 2.29}, "end_over_start_eV": {"r²SCAN": 0.35, "PBEsol": 0.46, "RPBE": 0.36}, "substitution_energy_eV": {"r²SCAN": -1.31, "PBEsol": -1.27, "RPBE": -1.22}, "binding_to_the_vacancy_eV": {"r²SCAN": 0.33, "PBEsol": 0.31, "RPBE": 0.28}, "activation_over_the_host's_own_atom_eV": {"r²SCAN": -0.61, "PBEsol": -0.58, "RPBE": -0.57}, "barrier_of_the_host's_own_atom_eV": {"r²SCAN": 2.77, "PBEsol": 2.74, "RPBE": 2.59}, "vacancy's_formation_energy_with_no_guest_eV": {"r²SCAN": 1.08, "PBEsol": 1.14, "RPBE": 1.03}, "log10_of_the_hop's_rate_per_s": {"100 °C": {"r²SCAN": -20.7, "PBEsol": -20.5, "RPBE": -18.1, "spread": 2.6}, "400 °C": {"r²SCAN": -5.5, "PBEsol": -5.3, "RPBE": -4.0, "spread": 1.5}}, "in_r²SCAN": {"with_no_vacancy": {"distance_from_the_site_Å": 0.2, "neighbours": {"Si": {"count": 2, "shortest_Å": 2.54, "mean_Å": 2.72}, "Ta": {"count": 6, "shortest_Å": 2.66, "mean_Å": 2.9}, "W": {"count": 4, "shortest_Å": 2.7, "mean_Å": 2.85}}, "charge_e": -1.54, "volume_Å³": 20.3, "moment_μB": 0.0}, "at_the_start": {"neighbours": {"Si": {"count": 2, "shortest_Å": 2.41, "mean_Å": 2.62}, "Ta": {"count": 6, "shortest_Å": 2.68, "mean_Å": 2.86}, "W": {"count": 3, "shortest_Å": 2.69, "mean_Å": 2.81}}, "charge_e": -1.75, "volume_Å³": 21.0, "moment_μB": 0.0, "atoms_near": "Si -0.62 -2.32 -0.13; Ta -1.62 0.22 -2.12; W 1.86 0.74 1.79; W -1.87 2.05 0.34; Ta -2.44 -0.81 1.10; Si 2.71 0.51 -0.62; Ta 2.04 -1.97 0.43; Ta 0.54 2.54 -1.22; Ta 1.29 -0.09 -2.61; W -0.62 1.04 2.68; Ta 0.01 -1.80 2.47; Si 0.46 3.01 1.31"}, "at_the_top": {"neighbours": {"Si": {"count": 2, "shortest_Å": 2.41, "mean_Å": 2.48}, "Ta": {"count": 5, "shortest_Å": 2.51, "mean_Å": 2.9}, "W": {"count": 1, "shortest_Å": 2.82, "mean_Å": 2.82}}, "charge_e": -1.57, "volume_Å³": 23.1, "moment_μB": 0.0, "atoms_near": "Si -1.25 -1.43 1.48; Ta 0.84 1.44 -1.89; Si 2.05 1.42 0.53; Ta 1.51 -1.09 1.88; Ta -2.34 1.18 -0.58; W 1.62 -1.53 -1.73; Ta -0.24 -3.21 -0.28; Ta -1.01 0.05 -3.27; W 1.13 1.62 2.96; Ta -0.03 3.59 -0.02"}, "moving_most_across_the_top": "the guest", "at_the_end": {"neighbours": {"Si": {"count": 2, "shortest_Å": 2.38, "mean_Å": 2.39}, "Ta": {"count": 6, "shortest_Å": 2.7, "mean_Å": 2.89}, "W": {"count": 2, "shortest_Å": 2.66, "mean_Å": 2.87}}, "charge_e": -1.94, "volume_Å³": 22.0, "moment_μB": 0.0}, "jump_Å": 3.04, "neighbours_left_behind": 7, "other_atoms_that_moved_over_1_Å": [], "band": [[0.0, 0.0], [0.3, 0.44], [0.8, 1.45], [1.2, 2.26], [1.7, 2.52], [2.1, 2.32], [2.4, 1.52], [2.7, 0.85], [3.0, 0.46], [3.0, 0.36]], "moved_with_spin": false, "rise_in_the_cell's_pressure_from_start_to_top_GPa": 0.64, "estimated_change_at_a_relaxed_volume_eV": {"barrier": 0.04}}}, {"hop": 4, "cell": 3, "between_sites_of": "Ta", "barrier_eV": {"r²SCAN": 0.19, "PBEsol": 0.29, "RPBE": 0.2}, "end_over_start_eV": {"r²SCAN": -0.63, "PBEsol": -0.45, "RPBE": -0.5}, "substitution_energy_eV": {"r²SCAN": 0.54, "PBEsol": 0.39, "RPBE": 0.39}, "binding_to_the_vacancy_eV": {"r²SCAN": 0.16, "PBEsol": 0.19, "RPBE": 0.19}, "activation_over_the_host's_own_atom_eV": {"r²SCAN": -1.38, "PBEsol": -1.24, "RPBE": -1.23}, "barrier_of_the_host's_own_atom_eV": {"r²SCAN": 1.41, "PBEsol": 1.34, "RPBE": 1.25}, "vacancy's_formation_energy_with_no_guest_eV": {"r²SCAN": 2.66, "PBEsol": 2.61, "RPBE": 2.42}, "log10_of_the_hop's_rate_per_s": {"100 °C": {"r²SCAN": 10.3, "PBEsol": 9.0, "RPBE": 10.1, "spread": 1.3}, "400 °C": {"r²SCAN": 11.7, "PBEsol": 11.0, "RPBE": 11.6, "spread": 0.7}}, "in_r²SCAN": {"with_no_vacancy": {"distance_from_the_site_Å": 0.1, "neighbours": {"Si": {"count": 4, "shortest_Å": 2.53, "mean_Å": 2.61}, "Ta": {"count": 5, "shortest_Å": 2.71, "mean_Å": 3.09}, "W": {"count": 5, "shortest_Å": 2.85, "mean_Å": 3.01}}, "charge_e": -1.16, "volume_Å³": 19.0, "moment_μB": 0.0}, "at_the_start": {"neighbours": {"Si": {"count": 4, "shortest_Å": 2.43, "mean_Å": 2.52}, "Ta": {"count": 4, "shortest_Å": 2.83, "mean_Å": 3.22}, "W": {"count": 5, "shortest_Å": 2.9, "mean_Å": 3.04}}, "charge_e": -1.28, "volume_Å³": 20.4, "moment_μB": 0.0, "atoms_near": "Si 2.14 0.50 1.03; Si 0.96 -2.23 -0.44; Si -0.19 1.81 1.79; Si -2.46 -0.75 -0.43; Ta -1.52 0.91 -2.20; W -1.86 -0.10 2.22; W 0.87 -0.81 -2.67; W 0.78 -1.82 2.18; W -2.51 1.84 0.32; Ta -1.22 -2.25 -2.05; Ta 1.18 2.03 -2.31; W 1.54 2.93 0.32; Si -0.79 3.11 -0.97; Ta -1.84 -2.63 1.28"}, "at_the_top": {"neighbours": {"Si": {"count": 3, "shortest_Å": 2.36, "mean_Å": 2.5}, "Ta": {"count": 2, "shortest_Å": 2.89, "mean_Å": 2.91}, "W": {"count": 4, "shortest_Å": 2.72, "mean_Å": 3.04}}, "charge_e": -1.2, "volume_Å³": 21.5, "moment_μB": 0.0, "atoms_near": "Si 1.06 0.51 2.05; Si 0.14 -2.44 -0.14; Si -1.13 1.62 1.80; W 0.06 -1.13 -2.48; W 0.78 2.72 0.61; Ta 0.39 1.92 -2.13; Ta -2.20 0.57 -1.86; W 0.08 -1.98 2.44; Si -1.56 2.81 -0.67; Si -3.22 -1.02 -0.09; W 3.02 1.47 -0.53"}, "moving_most_across_the_top": "the guest", "at_the_end": {"neighbours": {"Si": {"count": 3, "shortest_Å": 2.43, "mean_Å": 2.55}, "W": {"count": 8, "shortest_Å": 2.77, "mean_Å": 2.95}}, "charge_e": -1.15, "volume_Å³": 20.7, "moment_μB": 0.0}, "jump_Å": 2.5, "neighbours_left_behind": 9, "other_atoms_that_moved_over_1_Å": [], "band": [[0.0, 0.0], [0.0, 0.09], [0.1, 0.13], [0.9, 0.28], [1.7, 0.02], [2.2, -0.28], [2.5, -0.52]], "moved_with_spin": false, "rise_in_the_cell's_pressure_from_start_to_top_GPa": -0.02, "estimated_change_at_a_relaxed_volume_eV": {"barrier": 0.0}}}], "run_times": ["r²SCAN relaxations and elastic bands in our DFT code, for a hop into a vacancy, 6 runs (99 atoms): 22 to 42 s each on one H100.", "searches for lower electronic states, and single points in r²SCAN, PBEsol and RPBE, in our DFT code, 7 runs (99 to 100 atoms): 1,414 to 4,836 s each on 16 vCPUs (AMD EPYC).", "a search for paths on the learned potential PET-MAD-S 1.6, 4 runs (99 atoms): 651 to 739 s each on 4 vCPUs (AMD EPYC, Intel Xeon).", "searches for lower electronic states, and single points in r²SCAN, PBEsol and RPBE, in our DFT code, 8 runs (99 to 100 atoms): 48 to 152 s each on one H100.", "r²SCAN relaxations in our DFT code, of a guest on the host's site, 4 runs (100 atoms): 236 to 244 s each on 8 vCPUs (AMD EPYC 9755).", "r²SCAN relaxations and elastic bands in our DFT code, for a hop into a vacancy, 2 runs (99 atoms): 36 to 38 s each on one H200.", "r²SCAN relaxation of an element's crystal in our DFT code, 3 runs (1 atoms): 10 to 21 s each on 8 vCPUs (AMD EPYC).", "PBEsol relaxation of an element's crystal in our DFT code, 3 runs (1 atoms): 7 to 20 s each on 8 vCPUs (AMD EPYC).", "RPBE relaxation of an element's crystal in our DFT code, 3 runs (1 atoms): 7 to 20 s each on 8 vCPUs (AMD EPYC)."]}